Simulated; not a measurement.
{"property": "XPS core-level shifts at a defect", "host": "hafnon, HfSiO₄", "formula": "HfSiO4", "space_group": "I4_1/amd", "defect": "P on a site of Si next to a vacancy of O", "symbol": "P_Si–v_O(-1)", "charge": -1, "series": ["Core-level shifts of P in hafnon, HfSiO₄", "Core-level shifts of the host's atoms around a guest on a site of Si next to a vacancy of O in hafnon, HfSiO₄"], "method": "Every value is calculated by DFT, and not measured, in the plane-wave PAW program VASP 6.6.1. The cell has 180 sites, on a lattice from r²SCAN in our DFT code, with one mean-value k-point, a cutoff of 410 eV and the PAW files Hf_sv_GW, O, P_GW and Si_GW. The start is the lowest state of this charge in an earlier search of many sites, shapes and spins, in r²SCAN and HSE06. Its relaxation is in the meta-GGA r²SCAN, as a closed shell. That state's bonds, charges and core levels are used to choose at most three atoms, within 5.5 Å of the defect. On that structure, r²SCAN, the screened hybrid HSE06 and the GGA PBEsol give each one's binding energy as the difference of two total energies (ΔSCF), without and with a whole core hole. Its electron leaves the cell, the valence electrons relax, and the atoms and the other core electrons are held. The hole has no spin, and there is no spin–orbit coupling. Such an energy holds a constant of the PAW file, so only its shift is given, from a reference in the same supercell. Our own code aligns each cell with the perfect one by its far atoms' core levels, and takes out the potential of a charged defect's images, as Kumagai and Oba's point charges (Phys. Rev. B 89, 195205) in the crystal's calculated static permittivity. Bader charges are from critic2, with the smooth valence density summed in the whole density's basins, so they can differ from all-electron ones. The warm-ups start from neutral atoms' density, which in a charged cell draws a harmless warning from VASP's mixer (BRMIX).", "definitions": "A positive shift is to a higher binding energy. It's that between two peaks of one sample, with one Fermi level, in the limit of few defects. A defect that moves the Fermi level also moves all the peaks together, which isn't counted. A charged defect's own potential is counted, with no screening by free carriers or by a nearby defect of the other sign. The initial-state part is from the Kohn–Sham core level in the ground state, and the screening part is the rest, which is negative where the electrons screen the hole better than at the reference. The final state is the one that an SCF with a closed shell reached, and there are no satellites, widths or intensities. Few atoms lie beside a dilute defect, so a shift doesn't show that its peak could be seen. A small v is a vacancy.", "lab_check": "This method missed its lab check, whose mark was a mean miss of 25%. On 36 shifts of a host's atom with one or two known bonds changed, r²SCAN's mean miss was 0.63 eV, or 56% of the measured shifts' mean size (59% in HSE06 and 52% in PBEsol). Of the 34 that were measured at 0.3 eV or more, it gave 33 the right sign and 1 almost no shift, but it gave the smaller shift of Si–H in silicon the wrong sign. All are lines of O, C, Si, Ge or As, so no metal's line was checked, and none was measured at a lone defect in a bulk crystal. They are of the same bond at a surface, at an interface or in a film, where its strain, screening and charge differ. Our shift was too large in 13 of the 14 where our defect was charged (mostly O–H), and too small in 15 of the 22 where it was neutral. On 6 shifts between two forms of a guest, mostly in heavily doped or implanted samples, r²SCAN's mean miss was 2.55 eV (89%), with every sign right. Most of that miss is from two shifts in SiO₂ between forms of opposite charge, which it made about 2.5 times too large.", "known_error": "In our tests in r²SCAN, a cell about twice as large moved 35 shifts at 16 charged defects by a mean 0.02 eV (1.5% of their mean size) and at most 0.08, and 12 shifts at 6 neutral ones by a mean 0.04 eV (6%) and at most 0.15, at a deep defect in silicon. A cutoff of 600 eV with harder PAW files for the light elements moved 20 shifts by a mean 0.01 eV (0.7%). Like atoms' core levels in the perfect cells differ by up to 0.04 eV, and mostly by under 0.01, so a shift of under 0.1 eV means little. Searching 61 defects again, with three times the random moves, found a lower state at 7 of their 183 stable charges (4%).", "notes": ["In our tests on a few gas molecules, the frozen core of this PAW file for P made P 2p shifts about 8% larger than all-electron ΔSCF's in PySCF.", "In our tests on a few gas molecules, this PAW file for Hf, with its frozen core, made Hf 4f shifts from the HfO₂ molecule's line about 0.3 eV (19%) larger than all-electron ΔSCF's in PySCF."], "lines": [{"line": "P 2p", "atom": "P1", "which": "the defect's own P", "neighbours_in_r²SCAN": "2 O at 1.65 Å and 1 Si at 2.36 Å", "Bader_charge_in_r²SCAN_e": 0.93, "against": "the line of P_Si(+1) in the same crystal", "shift_eV": {"r²SCAN": -4.54, "HSE06": -4.57, "PBEsol": -4.12}, "agreement_between_methods": "The three methods agree on the sign. They span 0.45 eV, or 10% of their mean size.", "parts_in_r²SCAN_eV": {"initial_state": -3.62, "screening": -0.92}, "alignment_and_images_included_in_r²SCAN_eV": -0.57, "reference_sites_in_r²SCAN": [{"neighbours": "4 O at 1.54 Å", "Bader_charge_e": 3.75}]}, {"line": "O 1s", "atom": "O3", "which": "the O whose bonds the defect changes most, or one of several such, which is on or near a site of its own, 1.6 Å from the nearest part of the defect", "neighbours_in_r²SCAN": "1 P at 1.65 Å and 2 Hf at 2.12 to 2.30 Å", "Bader_charge_in_r²SCAN_e": -1.42, "against": "the line of O in the perfect crystal", "shift_eV": {"r²SCAN": -0.46, "HSE06": -0.51, "PBEsol": -0.43}, "agreement_between_methods": "The three methods agree on the sign. They span 0.08 eV, or 17% of their mean size.", "parts_in_r²SCAN_eV": {"initial_state": -0.04, "screening": -0.42}, "alignment_and_images_included_in_r²SCAN_eV": -0.29, "reference_sites_in_r²SCAN": [{"neighbours": "1 Si at 1.62 Å and 2 Hf at 2.12 to 2.26 Å", "Bader_charge_e": -1.48}]}, {"line": "Hf 4f", "atom": "Hf6", "which": "the Hf whose bonds the defect changes most, or one of several such, which is on or near a site of its own, 2.3 Å from the nearest part of the defect", "neighbours_in_r²SCAN": "7 O at 1.99 to 2.36 Å", "Bader_charge_in_r²SCAN_e": 2.67, "against": "the line of Hf in the perfect crystal", "shift_eV": {"r²SCAN": -0.97, "HSE06": -0.93, "PBEsol": -0.92}, "agreement_between_methods": "The three methods agree on the sign. They span 0.05 eV, or 5% of their mean size.", "parts_in_r²SCAN_eV": {"initial_state": -0.72, "screening": -0.25}, "alignment_and_images_included_in_r²SCAN_eV": -0.28, "reference_sites_in_r²SCAN": [{"neighbours": "8 O at 2.12 to 2.26 Å", "Bader_charge_e": 2.74}]}], "structure_in_r²SCAN": {"shape": "One P lies between the sites, with 2 O at 1.65 Å and 1 Si at 2.36 Å. A 4-fold site of Si is empty, 1.03 Å from the P. A 3-fold site of O is empty, 1.37 Å from the P. The two empty sites are 1.62 Å apart.", "largest_force_eV_per_Å": 0.03, "triplet_above_the_closed_shell_at_this_structure_and_k_point_eV": 2.25, "nearest_and_most_shifted_atoms": {"columns": "atom, x, y and z (Å from the defect's middle), Bader charge (e), and initial-state shift (eV; Hf 4f, O 1s, P 2p and Si 2p) from its own site in the perfect crystal, or for one of the defect's own atoms from its reference", "rows": ["P1 0.002 -0.256 0.545 +0.93 -3.62", "O2 -1.184 0.568 1.342 -1.42 -0.04", "O3 1.189 0.565 1.344 -1.42 -0.04", "O4 0.001 1.995 -0.977 -1.21 -1.86", "Hf5 0.001 -2.666 -1.227 +2.66 -0.06", "Hf6 -0.001 0.874 -2.625 +2.67 -0.72", "O7 0.002 -1.314 -2.991 -1.51 -0.13", "Si8 0.000 -2.320 1.679 +3.09 -0.45", "O9 -0.001 -1.335 3.029 -1.44 -0.52", "O10 1.250 -2.715 0.636 -1.46 -0.46", "O11 -1.249 -2.718 0.636 -1.45 -0.46", "O12 -2.074 0.688 -2.301 -1.49 -0.31", "O13 2.078 0.682 -2.298 -1.49 -0.28", "Hf14 0.004 0.738 3.308 +2.72 -0.31", "O15 -2.074 -2.557 -1.655 -1.49 -0.19", "O16 2.078 -2.564 -1.655 -1.49 -0.19", "Hf17 0.000 3.927 -1.253 +2.69 -0.86", "O18 -0.004 -3.664 2.782 -1.44 -0.83", "Hf19 -0.001 -2.554 4.741 +2.72 -0.53", "O20 -0.006 6.107 -0.814 -1.50 -0.54"]}, "references": {"P_Si(+1)": "One P lies on a 4-fold site of Si, with 4 O at 1.54 Å."}, "primitive_cell_Å": ["3.2906 3.2906 2.9854", "-3.2906 -3.2906 2.9854", "3.2906 -3.2906 -2.9854"], "supercell_matrix": [[3, 1, 1], [-1, 0, 2], [-2, -3, -2]], "nearest_image_Å": 13.7}, "run_times": ["r²SCAN relaxation in VASP, with core levels and a triplet's single point, 2 runs (179 to 180 atoms): 1,499 to 1,630 s each on 16 vCPUs (AMD EPYC).", "r²SCAN relaxation of the perfect cell in VASP, with core levels (180 atoms): 632 s on 16 vCPUs (AMD EPYC).", "r²SCAN single point in VASP, and its Bader charges in critic2, 3 runs (179 to 180 atoms): 310 to 961 s each on 16 vCPUs (AMD EPYC, Intel Xeon).", "r²SCAN single points without a core hole and with each, in VASP, from a semilocal warm-up, 4 runs (179 to 180 atoms): 908 to 1,448 s each on 16 vCPUs (AMD EPYC, Intel Xeon).", "HSE06 single point without a core hole, in VASP, from a semilocal warm-up, 3 runs (179 to 180 atoms): 2,347 to 2,884 s each on 16 vCPUs (AMD EPYC).", "HSE06 single point with a core hole, in VASP, from a semilocal warm-up, 6 runs (179 to 180 atoms): 1,843 to 3,455 s each on 16 vCPUs (AMD EPYC).", "PBEsol single points without a core hole and with each, in VASP, from a semilocal warm-up, 4 runs (179 to 180 atoms): 298 to 786 s each on 16 vCPUs (AMD EPYC, Intel Xeon).", "PBEsol single point without a core hole, in VASP, from a semilocal warm-up (180 atoms): 259 s on 16 vCPUs (AMD EPYC)."]}